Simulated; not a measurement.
{"formula": "Rh3Ga2S2", "space_group": "R-3m", "property": "relaxed structure and formation energy", "method": {"name": "r²SCAN", "program": "dft", "known_error": "On compounds other than oxides and halides in our tests, it missed measured formation enthalpies by 0.06 eV per atom and volumes by 1.6% on average. Its competing phases and elements may have used any of our builds. Put on one zero, their energies agreed within 0.13 meV per atom in nine of ten, but about one magnetic run in fifty ended in another state."}, "notes": ["A learned potential took the relaxation's first steps, and DFT finished it. No distortion of lower symmetry was looked for, except any that an order of spins or orbitals brings, so the crystal may be unstable against one.", "The hull is built from a list of measured and predicted phases of these elements, in the same method. Most of those were relaxed by a learned potential and then loosely by DFT, which in a few left the potential's cell as it was.", "In our tests the cohesive energies of 22 transition metals missed by 0.4 eV per atom on average, and a compound carries its elements' errors in proportion.", "The states at the Fermi level are averaged over about 0.1 eV.", "A label such as Ga1 counts that element's sites, in the structure's order.", "The formation energy is relative to fcc Rh, α-Ga and orthorhombic S₈.", "Our list of phases has no other structure of this formula, so none was compared."], "structure": {"cell": {"a": 5.512, "c": 12.725}, "sites": [["Rh", "9d", 0.5, 0, 0.5], ["Ga", "3a", 0, 0, 0], ["Ga", "3b", 0, 0, 0.5], ["S", "6c", 0, 0, 0.2939]], "relaxed_in": "r²SCAN", "before_relaxation": {"source": "a guess, made by putting other elements into another crystal's structure, and relaxing or resizing it with learned potentials", "space_group": "R-3m", "cell": {"a": 5.492, "c": 12.793}, "sites": [["Rh", "9d", 0.5, 0, 0.5], ["Ga", "3a", 0, 0, 0], ["Ga", "3b", 0, 0, 0.5], ["S", "6c", 0, 0, 0.2939]]}}, "values": {"formation_energy_eV_per_atom": -0.534, "energy_above_hull_meV_per_atom": 156, "cohesive_energy_eV_per_atom": 4.52, "band_gap_eV": 0.0, "states_at_fermi_level_per_eV_per_atom": 0.46, "unenhanced_sommerfeld_coefficient_mJ_per_K2_per_mol_of_atoms": 1.07, "density_g_per_cm3": 7.62, "volume_Å3_per_atom": 15.94, "magnetic_order": "none", "dimensions_of_bonding": 3, "is_polar": false, "nearest_neighbours_Å": {"Rh–S": 2.27, "Ga–S": 2.62, "Rh–Ga": 2.65}, "neighbours": {"Rh": "2 S at 2.27 Å (180° apart), 4 Ga (2 at 2.65 and 2 at 2.76 Å) and 4 Rh at 2.76 Å", "Ga1": "6 Rh at 2.65 Å", "Ga2": "2 S at 2.62 Å and 6 Rh at 2.76 Å", "S": "3 Rh at 2.27 Å and 1 Ga at 2.62 Å"}, "shortest_distances_of_other_pairs_Å": {"Ga–Ga": 3.82}, "lowest_mixture_of_other_formulas": [{"formula": "RhGa", "space_group": "Pm-3m", "share_of_atoms": 0.508, "formation_energy_eV_per_atom": -0.727, "structure_is_from": "the Materials Project"}, {"formula": "Rh3S4", "space_group": "C2/m", "share_of_atoms": 0.333, "formation_energy_eV_per_atom": -0.619, "structure_is_from": "the Materials Project"}, {"formula": "GaRhS3", "space_group": "Pnma", "share_of_atoms": 0.159, "formation_energy_eV_per_atom": -0.72, "structure_is_by_analogy": true}], "energy_above_that_mixture_meV_per_atom": 156}, "notes_on_the_results": {"notes": ["The relaxed crystal is itself among the listed phases, one built by analogy with a form of Rh₃In₂S₂.", "No lower state came from starting with parallel spins."]}, "run_times": {"relaxation_and_ground_state": ["The learned potential PET-MAD, first guess at the structure, which DFT may not use (7 atoms): 11 s on 4 vCPUs (AMD EPYC).", "r²SCAN single point, 5 runs (7 atoms): from 7 s (7×7×7 k-mesh, light settings) to 15 s (1,024 k-points) on 4 vCPUs (Intel Xeon), summing to 57 s.", "r²SCAN relaxation (7 atoms, 7×7×7 k-mesh, 4 steps): 11 s on 4 vCPUs (Intel Xeon).", "r²SCAN single point with band energies (7 atoms, 432 k-points, bands at 247 k-points): 11 s on 16 vCPUs (Intel Xeon).", "Together these used 8.2 vCPU-minutes."]}}